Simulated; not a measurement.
{"material": "amorphous Sc₀.₅Si₀.₅O₁.₀₇N₀.₄₆ on GaN", "family": "amorphous insulators on GaN and silicon carbide", "design": {"channel": "GaN", "host": "Si", "guest": "Sc", "share": 0.5, "nitrogen": 0.3}, "what": "one periodic stack of amorphous Sc₀.₅Si₀.₅O₁.₀₇N₀.₄₆ and GaN(0001), with two interfaces", "formula": "Ga120Sc24H18N144O57Si24", "method": "Quenched from the melt with the learned potential PET-MAD, and partly relaxed in r²SCAN with the channel's inner planes held. The barriers use this stack's line-up, HSE06 edges for the channel, and dielectric-dependent PBE0 edges for the vibrating glass. The channel is two mirrored halves, whose backs are capped with hydrogen and face each other across a gap.", "check_against_measurements": {"summary": "Barriers for holes were compared with 18 photoemission values from three groups, mostly of simple oxides on GaN. A change of insulator within one group's values was 0.63 eV off, against 1.03 eV for predicting no change, but among the metal oxides alone it was hardly better than predicting no change. Barriers for electrons failed the same check (1.6 eV off, no better than no change), and oxynitrides, the interface's own dipole and the other properties are unchecked.", "properties": {"barrier for holes": {"bar": "missed, with an error in a change of 0.63 eV, where 0.5 was allowed and predicting no change gives 1.03", "least_change_taken_as_resolved": "0.65 eV"}}, "failed": {"barrier for electrons": "an error in a change of 1.63 eV, against a bar of 0.50 and 1.60 for predicting no change"}}, "known_limit": "Against 12 measured cases on GaN and SiC, ten of this method's conduction edges were within about 0.8 eV, as often high as low. MgO's was about 3 eV too low, and that of an oxide of Al and Ti 1.5 eV too high. So a change in the barrier for electrons between insulators was no better than predicting none.", "caveats": ["By our own rule, a cell is partly crystallised if its cations' strongest Bragg peak is over half a perfect crystal's. Glassy ones have 0.15 to 0.4 of it, and some lie between.", "The hybrid's gaps of these glasses can miss those of real films by about 2 eV either way. Silica's is 9.9 eV against a measured 8.9 (Afanas'ev and Stesmans, 2000), and MgO's barriers on GaN are 2.3 eV for holes and 0.1 for electrons, against a measured 1.2 and 2.8 (Supardan and colleagues, 2019)."], "against_photoemission": "This very pair wasn't compared. In the check's SiO₂ on GaN, the barrier for holes is within 0.1 eV of the median of 2 series of measurements (whose values span 1.2 eV). Nitrogen moves the valence edge, and this design may miss by another amount.", "quench_ps": 13.8, "partly_crystallised": false, "strongest_bragg_peak_of_the_cations": 0.251, "barriers_ev": {"electrons": 2.538, "holes": -0.064}, "r2scan_gap_at_one_k_point_ev": 1.082, "largest_force_left_ev_angstrom": 0.095, "structure_from_learned_potential": {"lattice_angstrom": [[9.567, 5.524, 0.0], [-9.567, 5.524, 0.0], [0.0, 0.0, 46.997]], "sites_fractional": [["Ga", 0.9965, 0.5001, 0.5978], ["Ga", 0.1633, 0.8346, 0.5982], ["Ga", 0.9981, 0.0016, 0.5965], ["Ga", 0.1642, 0.3399, 0.5961], ["Ga", 0.3394, 0.6744, 0.6002], ["Ga", 0.3335, 0.171, 0.5901], ["Ga", 0.501, 0.5071, 0.5973], ["Ga", 0.6676, 0.8344, 0.5978], ["Ga", 0.4894, 0.9861, 0.5965], ["Ga", 0.6663, 0.3287, 0.5961], ["Ga", 0.8297, 0.6655, 0.5976], ["Ga", 0.8308, 0.1645, 0.5955], ["N", 0.1672, 0.6678, 0.5856], ["N", 0.3286, 0.0014, 0.5833], ["N", 0.166, 0.171, 0.5836], ["N", 0.3314, 0.5028, 0.5837], ["N", 0.5007, 0.8297, 0.582], ["N", 0.5015, 0.3368, 0.5836], ["N", 0.6697, 0.6699, 0.5823], ["N", 0.8337, 0.0003, 0.5827], ["N", 0.6575, 0.1576, 0.5838], ["N", 0.8311, 0.4985, 0.5832], ["N", 0.9982, 0.8346, 0.5843], ["N", 0.9964, 0.3351, 0.5829], ["Ga", 0.1677, 0.6664, 0.5429], ["Ga", 0.3327, 0.9984, 0.541], ["Ga", 0.1649, 0.1672, 0.5409], ["Ga", 0.3337, 0.5015, 0.5422], ["Ga", 0.5001, 0.8317, 0.5415], ["Ga", 0.5022, 0.3362, 0.5411], ["Ga", 0.6677, 0.6679, 0.5417], ["Ga", 0.8322, 0.9989, 0.5415], ["Ga", 0.6652, 0.1649, 0.5417], ["Ga", 0.8338, 0.5006, 0.5418], ["Ga", 0.9994, 0.8329, 0.5422], ["Ga", 0.9994, 0.3341, 0.5415], ["N", 0.0, 0.5, 0.5281], ["N", 0.1667, 0.8333, 0.5281], ["N", 0.0, 0.0, 0.5281], ["N", 0.1667, 0.3333, 0.5281], ["N", 0.3333, 0.6667, 0.5281], ["N", 0.3333, 0.1667, 0.5281], ["N", 0.5, 0.5, 0.5281], ["N", 0.6667, 0.8333, 0.5281], ["N", 0.5, 0.0, 0.5281], ["N", 0.6667, 0.3333, 0.5281], ["N", 0.8333, 0.6667, 0.5281], ["N", 0.8333, 0.1667, 0.5281], ["Ga", 0.0, 0.5, 0.4865], ["Ga", 0.1667, 0.8333, 0.4865], ["Ga", 0.0, 0.0, 0.4865], ["Ga", 0.1667, 0.3333, 0.4865], ["Ga", 0.3333, 0.6667, 0.4865], ["Ga", 0.3333, 0.1667, 0.4865], ["Ga", 0.5, 0.5, 0.4865], ["Ga", 0.6667, 0.8333, 0.4865], ["Ga", 0.5, 0.0, 0.4865], ["Ga", 0.6667, 0.3333, 0.4865], ["Ga", 0.8333, 0.6667, 0.4865], ["Ga", 0.8333, 0.1667, 0.4865], ["N", 0.1667, 0.6667, 0.4729], ["N", 0.3333, 1.0, 0.4729], ["N", 0.1667, 0.1667, 0.4729], ["N", 0.3333, 0.5, 0.4729], ["N", 0.5, 0.8333, 0.4729], ["N", 0.5, 0.3333, 0.4729], ["N", 0.6667, 0.6667, 0.4729], ["N", 0.8333, 1.0, 0.4729], ["N", 0.6667, 0.1667, 0.4729], ["N", 0.8333, 0.5, 0.4729], ["N", 0.0, 0.8333, 0.4729], ["N", 1.0, 0.3333, 0.4729], ["Ga", 0.1667, 0.6667, 0.4312], ["Ga", 0.3333, 1.0, 0.4312], ["Ga", 0.1667, 0.1667, 0.4312], ["Ga", 0.3333, 0.5, 0.4312], ["Ga", 0.5, 0.8333, 0.4312], ["Ga", 0.5, 0.3333, 0.4312], ["Ga", 0.6667, 0.6667, 0.4312], ["Ga", 0.8333, 1.0, 0.4312], ["Ga", 0.6667, 0.1667, 0.4312], ["Ga", 0.8333, 0.5, 0.4312], ["Ga", 0.0, 0.8333, 0.4312], ["Ga", 1.0, 0.3333, 0.4312], ["N", 0.0, 0.5, 0.4176], ["N", 0.1667, 0.8333, 0.4176], ["N", 0.0, 0.0, 0.4176], ["N", 0.1667, 0.3333, 0.4176], ["N", 0.3333, 0.6667, 0.4176], ["N", 0.3333, 0.1667, 0.4176], ["N", 0.5, 0.5, 0.4176], ["N", 0.6667, 0.8333, 0.4176], ["N", 0.5, 0.0, 0.4176], ["N", 0.6667, 0.3333, 0.4176], ["N", 0.8333, 0.6667, 0.4176], ["N", 0.8333, 0.1667, 0.4176], ["Ga", 0.0, 0.5, 0.376], ["Ga", 0.1667, 0.8333, 0.376], ["Ga", 0.0, 0.0, 0.376], ["Ga", 0.1667, 0.3333, 0.376], ["Ga", 0.3333, 0.6667, 0.376], ["Ga", 0.3333, 0.1667, 0.376], ["Ga", 0.5, 0.5, 0.376], ["Ga", 0.6667, 0.8333, 0.376], ["Ga", 0.5, 0.0, 0.376], ["Ga", 0.6667, 0.3333, 0.376], ["Ga", 0.8333, 0.6667, 0.376], ["Ga", 0.8333, 0.1667, 0.376], ["N", 0.1667, 0.6667, 0.3623], ["N", 0.3333, 1.0, 0.3623], ["N", 0.1667, 0.1667, 0.3623], ["N", 0.3333, 0.5, 0.3623], ["N", 0.5, 0.8333, 0.3623], ["N", 0.5, 0.3333, 0.3623], ["N", 0.6667, 0.6667, 0.3623], ["N", 0.8333, 1.0, 0.3623], ["N", 0.6667, 0.1667, 0.3623], ["N", 0.8333, 0.5, 0.3623], ["N", 0.0, 0.8333, 0.3623], ["N", 1.0, 0.3333, 0.3623], ["H", 0.3333, 1.0, 0.3406], ["H", 0.1667, 0.1667, 0.3406], ["H", 0.3333, 0.5, 0.3406], ["H", 0.5, 0.8333, 0.3406], ["H", 0.6667, 0.6667, 0.3406], ["H", 0.6667, 0.1667, 0.3406], ["H", 0.8333, 0.5, 0.3406], ["H", 0.0, 0.8333, 0.3406], ["H", 1.0, 0.3333, 0.3406], ["Ga", 0.0019, 0.506, 0.0004], ["Ga", 0.1759, 0.8402, 0.998], ["Ga", 0.0048, 0.003, 0.0051], ["Ga", 0.1728, 0.3409, 0.9999], ["Ga", 0.3366, 0.6702, 0.0068], ["Ga", 0.3414, 0.1732, 0.0023], ["Ga", 0.5069, 0.5051, 0.993], ["Ga", 0.6695, 0.8374, 0.0026], ["Ga", 0.5083, 0.0059, 0.9996], ["Ga", 0.6704, 0.3372, 0.0021], ["Ga", 0.841, 0.6716, 0.9984], ["Ga", 0.8377, 0.1742, 0.9997], ["N", 0.1695, 0.67, 0.0144], ["N", 0.3405, 0.0048, 0.0132], ["N", 0.1705, 0.1718, 0.0139], ["N", 0.342, 0.505, 0.0127], ["N", 0.5022, 0.8375, 0.0149], ["N", 0.5047, 0.3427, 0.0137], ["N", 0.6711, 0.6688, 0.0124], ["N", 0.8397, 0.0076, 0.0139], ["N", 0.671, 0.1691, 0.0146], ["N", 0.8369, 0.5053, 0.0145], ["N", 0.009, 0.8391, 0.0139], ["N", 0.0058, 0.3398, 0.0128], ["Ga", 0.1655, 0.6669, 0.0561], ["Ga", 0.334, 0.9999, 0.055], ["Ga", 0.1678, 0.1679, 0.056], ["Ga", 0.3358, 0.4994, 0.0553], ["Ga", 0.5011, 0.8352, 0.0566], ["Ga", 0.5014, 0.3361, 0.055], ["Ga", 0.6667, 0.6648, 0.0542], ["Ga", 0.8338, 0.0015, 0.056], ["Ga", 0.667, 0.1669, 0.0556], ["Ga", 0.8336, 0.501, 0.0555], ["Ga", 0.0007, 0.8324, 0.0556], ["Ga", 0.0007, 0.3343, 0.055], ["N", 0.0, 0.5, 0.0689], ["N", 0.1667, 0.8333, 0.0689], ["N", 0.0, 0.0, 0.0689], ["N", 0.1667, 0.3333, 0.0689], ["N", 0.3333, 0.6667, 0.0689], ["N", 0.3333, 0.1667, 0.0689], ["N", 0.5, 0.5, 0.0689], ["N", 0.6667, 0.8333, 0.0689], ["N", 0.5, 0.0, 0.0689], ["N", 0.6667, 0.3333, 0.0689], ["N", 0.8333, 0.6667, 0.0689], ["N", 0.8333, 0.1667, 0.0689], ["Ga", 0.0, 0.5, 0.1105], ["Ga", 0.1667, 0.8333, 0.1105], ["Ga", 0.0, 0.0, 0.1105], ["Ga", 0.1667, 0.3333, 0.1105], ["Ga", 0.3333, 0.6667, 0.1105], ["Ga", 0.3333, 0.1667, 0.1105], ["Ga", 0.5, 0.5, 0.1105], ["Ga", 0.6667, 0.8333, 0.1105], ["Ga", 0.5, 0.0, 0.1105], ["Ga", 0.6667, 0.3333, 0.1105], ["Ga", 0.8333, 0.6667, 0.1105], ["Ga", 0.8333, 0.1667, 0.1105], ["N", 0.1667, 0.6667, 0.1241], ["N", 0.3333, 1.0, 0.1241], ["N", 0.1667, 0.1667, 0.1241], ["N", 0.3333, 0.5, 0.1241], ["N", 0.5, 0.8333, 0.1241], ["N", 0.5, 0.3333, 0.1241], ["N", 0.6667, 0.6667, 0.1241], ["N", 0.8333, 1.0, 0.1241], ["N", 0.6667, 0.1667, 0.1241], ["N", 0.8333, 0.5, 0.1241], ["N", 0.0, 0.8333, 0.1241], ["N", 1.0, 0.3333, 0.1241], ["Ga", 0.1667, 0.6667, 0.1658], ["Ga", 0.3333, 1.0, 0.1658], ["Ga", 0.1667, 0.1667, 0.1658], ["Ga", 0.3333, 0.5, 0.1658], ["Ga", 0.5, 0.8333, 0.1658], ["Ga", 0.5, 0.3333, 0.1658], ["Ga", 0.6667, 0.6667, 0.1658], ["Ga", 0.8333, 1.0, 0.1658], ["Ga", 0.6667, 0.1667, 0.1658], ["Ga", 0.8333, 0.5, 0.1658], ["Ga", 0.0, 0.8333, 0.1658], ["Ga", 1.0, 0.3333, 0.1658], ["N", 0.0, 0.5, 0.1794], ["N", 0.1667, 0.8333, 0.1794], ["N", 0.0, 0.0, 0.1794], ["N", 0.1667, 0.3333, 0.1794], ["N", 0.3333, 0.6667, 0.1794], ["N", 0.3333, 0.1667, 0.1794], ["N", 0.5, 0.5, 0.1794], ["N", 0.6667, 0.8333, 0.1794], ["N", 0.5, 0.0, 0.1794], ["N", 0.6667, 0.3333, 0.1794], ["N", 0.8333, 0.6667, 0.1794], ["N", 0.8333, 0.1667, 0.1794], ["Ga", 0.0, 0.5, 0.221], ["Ga", 0.1667, 0.8333, 0.221], ["Ga", 0.0, 0.0, 0.221], ["Ga", 0.1667, 0.3333, 0.221], ["Ga", 0.3333, 0.6667, 0.221], ["Ga", 0.3333, 0.1667, 0.221], ["Ga", 0.5, 0.5, 0.221], ["Ga", 0.6667, 0.8333, 0.221], ["Ga", 0.5, 0.0, 0.221], ["Ga", 0.6667, 0.3333, 0.221], ["Ga", 0.8333, 0.6667, 0.221], ["Ga", 0.8333, 0.1667, 0.221], ["N", 0.1667, 0.6667, 0.2347], ["N", 0.3333, 1.0, 0.2347], ["N", 0.1667, 0.1667, 0.2347], ["N", 0.3333, 0.5, 0.2347], ["N", 0.5, 0.8333, 0.2347], ["N", 0.5, 0.3333, 0.2347], ["N", 0.6667, 0.6667, 0.2347], ["N", 0.8333, 1.0, 0.2347], ["N", 0.6667, 0.1667, 0.2347], ["N", 0.8333, 0.5, 0.2347], ["N", 0.0, 0.8333, 0.2347], ["N", 1.0, 0.3333, 0.2347], ["H", 0.3333, 1.0, 0.2564], ["H", 0.1667, 0.1667, 0.2564], ["H", 0.3333, 0.5, 0.2564], ["H", 0.5, 0.8333, 0.2564], ["H", 0.6667, 0.6667, 0.2564], ["H", 0.6667, 0.1667, 0.2564], ["H", 0.8333, 0.5, 0.2564], ["H", 0.0, 0.8333, 0.2564], ["H", 1.0, 0.3333, 0.2564], ["Si", 0.0514, 0.8121, 0.7396], ["O", 0.9794, 0.4062, 0.6895], ["Sc", 0.7286, 0.2952, 0.8717], ["N", 0.4034, 0.5348, 0.8645], ["O", 0.7961, 0.513, 0.6884], ["Si", 0.524, 0.6748, 0.6494], ["O", 0.3677, 0.9656, 0.6774], ["Si", 0.7777, 0.1666, 0.7819], ["N", 0.9521, 0.6464, 0.7479], ["O", 0.0073, 0.425, 0.9024], ["O", 0.8297, 0.1829, 0.9606], ["Si", 0.6407, 0.2276, 0.7503], ["N", 0.5133, 0.3759, 0.6906], ["O", 0.0757, 0.0782, 0.9482], ["N", 0.767, 0.1711, 0.7444], ["Sc", 0.3664, 0.0251, 0.7725], ["O", 0.487, 0.8014, 0.8604], ["N", 0.5276, 0.534, 0.636], ["N", 0.6512, 0.8346, 0.6374], ["O", 0.836, 0.6288, 0.8123], ["O", 0.1985, 0.6414, 0.8736], ["N", 0.789, 0.9145, 0.7031], ["Si", 0.6535, 0.4707, 0.7115], ["O", 0.3886, 0.211, 0.784], ["Sc", 0.3577, 0.8945, 0.9346], ["O", 0.8292, 0.9332, 0.9209], ["O", 0.7466, 0.1346, 0.6868], ["N", 0.9057, 0.2672, 0.8547], ["Si", 0.2848, 0.3988, 0.8447], ["O", 0.0063, 0.1509, 0.745], ["Sc", 0.8194, 0.3038, 0.6581], ["Si", 0.9957, 0.3452, 0.8243], ["Si", 0.7901, 0.752, 0.8165], ["O", 0.3868, 0.8747, 0.6278], ["O", 0.1334, 0.3254, 0.6361], ["O", 0.9999, 0.9167, 0.7535], ["Sc", 0.5366, 0.3262, 0.936], ["O", 0.6718, 0.8558, 0.9643], ["O", 0.0666, 0.8623, 0.7052], ["Si", 0.3567, 0.7552, 0.8844], ["O", 0.9216, 0.9085, 0.8195], ["N", 0.6616, 0.2256, 0.787], ["O", 0.9523, 0.4624, 0.8133], ["O", 0.5254, 0.4879, 0.7776], ["Sc", 0.9322, 0.2306, 0.7128], ["Si", 0.9898, 0.0425, 0.9175], ["O", 0.4582, 0.1097, 0.9158], ["N", 0.4062, 0.7351, 0.9171], ["O", 0.3579, 0.6325, 0.6397], ["O", 0.6707, 0.3213, 0.6356], ["O", 0.9876, 0.5257, 0.9612], ["O", 0.9891, 0.4937, 0.6379], ["N", 0.8764, 0.6992, 0.9589], ["O", 0.829, 0.1642, 0.6344], ["N", 0.5613, 0.1134, 0.8582], ["Sc", 0.7501, 0.5875, 0.7645], ["O", 0.1423, 0.8339, 0.6386], ["O", 0.338, 0.133, 0.8696], ["O", 0.1965, 0.6935, 0.672], ["N", 0.5264, 0.5153, 0.9525], ["Si", 0.0416, 0.579, 0.8868], ["N", 0.7342, 0.7588, 0.7831], ["O", 0.3436, 0.196, 0.963], ["Sc", 0.625, 0.0031, 0.7192], ["Si", 0.3723, 0.3518, 0.7862], ["Si", 0.0797, 0.3017, 0.7645], ["Si", 0.2284, 0.2248, 0.9477], ["Si", 0.8541, 0.5098, 0.8303], ["O", 0.6535, 0.6533, 0.9043], ["O", 0.3712, 0.3592, 0.8217], ["Sc", 0.3111, 0.0223, 0.7111], ["O", 0.1642, 0.4195, 0.8293], ["Si", 0.6492, 0.7519, 0.7114], ["O", 0.1956, 0.2585, 0.8639], ["O", 0.4803, 0.7109, 0.8123], ["N", 0.9122, 0.5518, 0.8636], ["N", 0.7021, 0.395, 0.9079], ["O", 0.6753, 0.7082, 0.8427], ["N", 0.4963, 0.0871, 0.7354], ["O", 0.521, 0.9892, 0.9607], ["O", 0.838, 0.6451, 0.6367], ["N", 0.1791, 0.8134, 0.959], ["O", 0.693, 0.3824, 0.8354], ["Sc", 0.5506, 0.9534, 0.8261], ["N", 0.9548, 0.2426, 0.7931], ["Sc", 0.8901, 0.9715, 0.7825], ["Si", 0.2275, 0.1659, 0.8852], ["O", 0.7845, 0.19, 0.9057], ["Sc", 0.8299, 0.3577, 0.9367], ["Sc", 0.5312, 0.6753, 0.773], ["O", 0.0167, 0.1522, 0.6814], ["Sc", 0.6473, 0.4717, 0.654], ["N", 0.0044, 0.6627, 0.9122], ["Sc", 0.6996, 0.0149, 0.9391], ["Sc", 0.513, 0.2048, 0.8204], ["Sc", 0.7158, 0.7221, 0.944], ["Sc", 0.9201, 0.4785, 0.728], ["O", 0.2543, 0.169, 0.711], ["O", 0.5623, 0.7948, 0.7355], ["N", 0.6985, 0.3935, 0.7384], ["N", 0.6749, 0.6234, 0.7254], ["Si", 0.0178, 0.6852, 0.9477], ["O", 0.6702, 0.3228, 0.9633], ["O", 0.0054, 0.0387, 0.6356], ["Si", 0.2835, 0.8442, 0.6548], ["N", 0.2445, 0.3641, 0.7716], ["Si", 0.337, 0.3054, 0.6889], ["Si", 0.9399, 0.2627, 0.8892], ["Si", 0.1121, 0.1839, 0.6523], ["Sc", 0.0073, 0.0097, 0.7144], ["Sc", 0.9845, 0.6528, 0.6614], ["O", 0.2047, 0.3438, 0.9613], ["O", 0.092, 0.0198, 0.8954], ["Sc", 0.8005, 0.9978, 0.6607], ["O", 0.5375, 0.6862, 0.6843], ["N", 0.4148, 0.9887, 0.8098], ["Si", 0.4338, 0.0674, 0.8821], ["O", 0.2975, 0.2654, 0.9148], ["O", 0.2702, 0.4085, 0.6888], ["O", 0.2192, 0.8863, 0.7463], ["O", 0.7152, 0.0075, 0.7947], ["O", 0.3378, 0.8958, 0.8867], ["Sc", 0.8008, 0.5955, 0.8951], ["Si", 0.5107, 0.6751, 0.8445], ["Sc", 0.1837, 0.4983, 0.6661], ["O", 0.2689, 0.2108, 0.658], ["O", 0.017, 0.1935, 0.9061], ["O", 0.0378, 0.3949, 0.7433], ["Sc", 0.4498, 0.5691, 0.9126]]}, "structure_after_r2scan": {"lattice_angstrom": [[9.567, 5.524, 0.0], [-9.567, 5.524, 0.0], [0.0, 0.0, 46.997]], "sites_fractional": [["Ga", 0.9938, 0.498, 0.5991], ["Ga", 0.1613, 0.8324, 0.5987], ["Ga", 0.9951, 0.9989, 0.5961], ["Ga", 0.1616, 0.338, 0.5962], ["Ga", 0.3365, 0.6734, 0.6006], ["Ga", 0.3315, 0.1694, 0.5909], ["Ga", 0.4983, 0.5049, 0.5973], ["Ga", 0.6645, 0.8318, 0.5978], ["Ga", 0.4868, 0.9836, 0.5967], ["Ga", 0.6643, 0.327, 0.5962], ["Ga", 0.8276, 0.6631, 0.5983], ["Ga", 0.8288, 0.1631, 0.596], ["N", 0.1641, 0.6656, 0.5857], ["N", 0.3266, 0.9998, 0.5835], ["N", 0.164, 0.1692, 0.5835], ["N", 0.3288, 0.5012, 0.5836], ["N", 0.498, 0.8278, 0.5819], ["N", 0.4995, 0.3349, 0.5835], ["N", 0.6681, 0.6678, 0.5825], ["N", 0.8307, 0.9986, 0.5827], ["N", 0.6554, 0.1558, 0.5838], ["N", 0.8297, 0.497, 0.5835], ["N", 0.9961, 0.8321, 0.5843], ["N", 0.994, 0.3336, 0.583], ["Ga", 0.167, 0.6658, 0.5433], ["Ga", 0.3325, 0.9984, 0.5413], ["Ga", 0.1649, 0.1673, 0.5411], ["Ga", 0.3332, 0.5013, 0.5424], ["Ga", 0.4998, 0.8314, 0.5416], ["Ga", 0.5018, 0.3358, 0.5414], ["Ga", 0.6678, 0.6678, 0.542], ["Ga", 0.8317, 0.9989, 0.5417], ["Ga", 0.6649, 0.1646, 0.542], ["Ga", 0.834, 0.5006, 0.5422], ["Ga", 0.9989, 0.8323, 0.5424], ["Ga", 0.999, 0.3342, 0.5419], ["N", 0.0, 0.5, 0.5281], ["N", 0.1667, 0.8333, 0.5281], ["N", 0.0, 0.0, 0.5281], ["N", 0.1667, 0.3333, 0.5281], ["N", 0.3333, 0.6667, 0.5281], ["N", 0.3333, 0.1667, 0.5281], ["N", 0.5, 0.5, 0.5281], ["N", 0.6667, 0.8333, 0.5281], ["N", 0.5, 0.0, 0.5281], ["N", 0.6667, 0.3333, 0.5281], ["N", 0.8333, 0.6667, 0.5281], ["N", 0.8333, 0.1667, 0.5281], ["Ga", 0.0, 0.5, 0.4865], ["Ga", 0.1667, 0.8333, 0.4865], ["Ga", 0.0, 0.0, 0.4865], ["Ga", 0.1667, 0.3333, 0.4865], ["Ga", 0.3333, 0.6667, 0.4865], ["Ga", 0.3333, 0.1667, 0.4865], ["Ga", 0.5, 0.5, 0.4865], ["Ga", 0.6667, 0.8333, 0.4865], ["Ga", 0.5, 0.0, 0.4865], ["Ga", 0.6667, 0.3333, 0.4865], ["Ga", 0.8333, 0.6667, 0.4865], ["Ga", 0.8333, 0.1667, 0.4865], ["N", 0.1667, 0.6667, 0.4729], ["N", 0.3333, 1.0, 0.4729], ["N", 0.1667, 0.1667, 0.4729], ["N", 0.3333, 0.5, 0.4729], ["N", 0.5, 0.8333, 0.4729], ["N", 0.5, 0.3333, 0.4729], ["N", 0.6667, 0.6667, 0.4729], ["N", 0.8333, 1.0, 0.4729], ["N", 0.6667, 0.1667, 0.4729], ["N", 0.8333, 0.5, 0.4729], ["N", 0.0, 0.8333, 0.4729], ["N", 1.0, 0.3333, 0.4729], ["Ga", 0.1667, 0.6667, 0.4312], ["Ga", 0.3333, 1.0, 0.4312], ["Ga", 0.1667, 0.1667, 0.4312], ["Ga", 0.3333, 0.5, 0.4312], ["Ga", 0.5, 0.8333, 0.4312], ["Ga", 0.5, 0.3333, 0.4312], ["Ga", 0.6667, 0.6667, 0.4312], ["Ga", 0.8333, 1.0, 0.4312], ["Ga", 0.6667, 0.1667, 0.4312], ["Ga", 0.8333, 0.5, 0.4312], ["Ga", 0.0, 0.8333, 0.4312], ["Ga", 1.0, 0.3333, 0.4312], ["N", 0.0, 0.5, 0.4176], ["N", 0.1667, 0.8333, 0.4176], ["N", 0.0, 0.0, 0.4176], ["N", 0.1667, 0.3333, 0.4176], ["N", 0.3333, 0.6667, 0.4176], ["N", 0.3333, 0.1667, 0.4176], ["N", 0.5, 0.5, 0.4176], ["N", 0.6667, 0.8333, 0.4176], ["N", 0.5, 0.0, 0.4176], ["N", 0.6667, 0.3333, 0.4176], ["N", 0.8333, 0.6667, 0.4176], ["N", 0.8333, 0.1667, 0.4176], ["Ga", 0.0, 0.5, 0.376], ["Ga", 0.1667, 0.8333, 0.376], ["Ga", 0.0, 0.0, 0.376], ["Ga", 0.1667, 0.3333, 0.376], ["Ga", 0.3333, 0.6667, 0.376], ["Ga", 0.3333, 0.1667, 0.376], ["Ga", 0.5, 0.5, 0.376], ["Ga", 0.6667, 0.8333, 0.376], ["Ga", 0.5, 0.0, 0.376], ["Ga", 0.6667, 0.3333, 0.376], ["Ga", 0.8333, 0.6667, 0.376], ["Ga", 0.8333, 0.1667, 0.376], ["N", 0.1667, 0.6667, 0.3623], ["N", 0.3333, 1.0, 0.3623], ["N", 0.1667, 0.1667, 0.3623], ["N", 0.3333, 0.5, 0.3623], ["N", 0.5, 0.8333, 0.3623], ["N", 0.5, 0.3333, 0.3623], ["N", 0.6667, 0.6667, 0.3623], ["N", 0.8333, 1.0, 0.3623], ["N", 0.6667, 0.1667, 0.3623], ["N", 0.8333, 0.5, 0.3623], ["N", 0.0, 0.8333, 0.3623], ["N", 1.0, 0.3333, 0.3623], ["H", 0.3333, 1.0, 0.3406], ["H", 0.1667, 0.1667, 0.3406], ["H", 0.3333, 0.5, 0.3406], ["H", 0.5, 0.8333, 0.3406], ["H", 0.6667, 0.6667, 0.3406], ["H", 0.6667, 0.1667, 0.3406], ["H", 0.8333, 0.5, 0.3406], ["H", 0.0, 0.8333, 0.3406], ["H", 1.0, 0.3333, 0.3406], ["Ga", 0.0013, 0.5029, 0.0002], ["Ga", 0.175, 0.8371, 0.9974], ["Ga", 0.004, 0.0005, 0.0039], ["Ga", 0.1719, 0.3373, 0.9992], ["Ga", 0.3354, 0.6681, 0.0063], ["Ga", 0.3407, 0.1701, 0.0019], ["Ga", 0.5056, 0.5013, 0.9924], ["Ga", 0.6685, 0.8343, 0.0022], ["Ga", 0.5071, 0.0026, 0.9988], ["Ga", 0.6695, 0.3341, 0.0012], ["Ga", 0.8408, 0.6686, 0.998], ["Ga", 0.836, 0.1706, 0.9993], ["N", 0.1683, 0.6674, 0.0144], ["N", 0.3397, 0.0019, 0.0129], ["N", 0.1698, 0.1688, 0.0137], ["N", 0.3402, 0.5022, 0.0124], ["N", 0.5017, 0.8352, 0.0147], ["N", 0.504, 0.3394, 0.0134], ["N", 0.6707, 0.6661, 0.0123], ["N", 0.839, 0.0049, 0.0137], ["N", 0.6697, 0.1662, 0.0143], ["N", 0.8359, 0.5018, 0.0143], ["N", 0.0086, 0.8371, 0.0136], ["N", 0.0052, 0.3366, 0.0126], ["Ga", 0.1653, 0.6667, 0.0558], ["Ga", 0.3341, 0.9996, 0.0546], ["Ga", 0.1675, 0.1674, 0.0556], ["Ga", 0.3355, 0.499, 0.0548], ["Ga", 0.501, 0.8351, 0.0562], ["Ga", 0.5014, 0.3358, 0.0546], ["Ga", 0.6667, 0.6645, 0.0539], ["Ga", 0.8339, 0.0013, 0.0556], ["Ga", 0.6667, 0.1666, 0.0552], ["Ga", 0.8332, 0.5005, 0.0552], ["Ga", 0.0007, 0.8325, 0.0551], ["Ga", 0.0006, 0.334, 0.0546], ["N", 0.0, 0.5, 0.0689], ["N", 0.1667, 0.8333, 0.0689], ["N", 0.0, 0.0, 0.0689], ["N", 0.1667, 0.3333, 0.0689], ["N", 0.3333, 0.6667, 0.0689], ["N", 0.3333, 0.1667, 0.0689], ["N", 0.5, 0.5, 0.0689], ["N", 0.6667, 0.8333, 0.0689], ["N", 0.5, 0.0, 0.0689], ["N", 0.6667, 0.3333, 0.0689], ["N", 0.8333, 0.6667, 0.0689], ["N", 0.8333, 0.1667, 0.0689], ["Ga", 0.0, 0.5, 0.1105], ["Ga", 0.1667, 0.8333, 0.1105], ["Ga", 0.0, 0.0, 0.1105], ["Ga", 0.1667, 0.3333, 0.1105], ["Ga", 0.3333, 0.6667, 0.1105], ["Ga", 0.3333, 0.1667, 0.1105], ["Ga", 0.5, 0.5, 0.1105], ["Ga", 0.6667, 0.8333, 0.1105], ["Ga", 0.5, 0.0, 0.1105], ["Ga", 0.6667, 0.3333, 0.1105], ["Ga", 0.8333, 0.6667, 0.1105], ["Ga", 0.8333, 0.1667, 0.1105], ["N", 0.1667, 0.6667, 0.1241], ["N", 0.3333, 1.0, 0.1241], ["N", 0.1667, 0.1667, 0.1241], ["N", 0.3333, 0.5, 0.1241], ["N", 0.5, 0.8333, 0.1241], ["N", 0.5, 0.3333, 0.1241], ["N", 0.6667, 0.6667, 0.1241], ["N", 0.8333, 1.0, 0.1241], ["N", 0.6667, 0.1667, 0.1241], ["N", 0.8333, 0.5, 0.1241], ["N", 0.0, 0.8333, 0.1241], ["N", 1.0, 0.3333, 0.1241], ["Ga", 0.1667, 0.6667, 0.1658], ["Ga", 0.3333, 1.0, 0.1658], ["Ga", 0.1667, 0.1667, 0.1658], ["Ga", 0.3333, 0.5, 0.1658], ["Ga", 0.5, 0.8333, 0.1658], ["Ga", 0.5, 0.3333, 0.1658], ["Ga", 0.6667, 0.6667, 0.1658], ["Ga", 0.8333, 1.0, 0.1658], ["Ga", 0.6667, 0.1667, 0.1658], ["Ga", 0.8333, 0.5, 0.1658], ["Ga", 0.0, 0.8333, 0.1658], ["Ga", 1.0, 0.3333, 0.1658], ["N", 0.0, 0.5, 0.1794], ["N", 0.1667, 0.8333, 0.1794], ["N", 0.0, 0.0, 0.1794], ["N", 0.1667, 0.3333, 0.1794], ["N", 0.3333, 0.6667, 0.1794], ["N", 0.3333, 0.1667, 0.1794], ["N", 0.5, 0.5, 0.1794], ["N", 0.6667, 0.8333, 0.1794], ["N", 0.5, 0.0, 0.1794], ["N", 0.6667, 0.3333, 0.1794], ["N", 0.8333, 0.6667, 0.1794], ["N", 0.8333, 0.1667, 0.1794], ["Ga", 0.0, 0.5, 0.221], ["Ga", 0.1667, 0.8333, 0.221], ["Ga", 0.0, 0.0, 0.221], ["Ga", 0.1667, 0.3333, 0.221], ["Ga", 0.3333, 0.6667, 0.221], ["Ga", 0.3333, 0.1667, 0.221], ["Ga", 0.5, 0.5, 0.221], ["Ga", 0.6667, 0.8333, 0.221], ["Ga", 0.5, 0.0, 0.221], ["Ga", 0.6667, 0.3333, 0.221], ["Ga", 0.8333, 0.6667, 0.221], ["Ga", 0.8333, 0.1667, 0.221], ["N", 0.1667, 0.6667, 0.2347], ["N", 0.3333, 1.0, 0.2347], ["N", 0.1667, 0.1667, 0.2347], ["N", 0.3333, 0.5, 0.2347], ["N", 0.5, 0.8333, 0.2347], ["N", 0.5, 0.3333, 0.2347], ["N", 0.6667, 0.6667, 0.2347], ["N", 0.8333, 1.0, 0.2347], ["N", 0.6667, 0.1667, 0.2347], ["N", 0.8333, 0.5, 0.2347], ["N", 0.0, 0.8333, 0.2347], ["N", 1.0, 0.3333, 0.2347], ["H", 0.3333, 1.0, 0.2564], ["H", 0.1667, 0.1667, 0.2564], ["H", 0.3333, 0.5, 0.2564], ["H", 0.5, 0.8333, 0.2564], ["H", 0.6667, 0.6667, 0.2564], ["H", 0.6667, 0.1667, 0.2564], ["H", 0.8333, 0.5, 0.2564], ["H", 0.0, 0.8333, 0.2564], ["H", 1.0, 0.3333, 0.2564], ["Si", 0.041, 0.7928, 0.7351], ["O", 0.9733, 0.3973, 0.69], ["Sc", 0.7222, 0.2807, 0.871], ["N", 0.403, 0.5248, 0.864], ["O", 0.7826, 0.4974, 0.6884], ["Si", 0.5165, 0.6687, 0.6494], ["O", 0.3696, 0.9616, 0.6767], ["Si", 0.7811, 0.1605, 0.7817], ["N", 0.9512, 0.6317, 0.7474], ["O", 0.0019, 0.4146, 0.9019], ["O", 0.8259, 0.1751, 0.9604], ["Si", 0.6376, 0.2197, 0.7517], ["N", 0.4998, 0.3583, 0.6911], ["O", 0.0724, 0.0691, 0.9478], ["N", 0.7671, 0.1686, 0.7442], ["Sc", 0.3408, 0.0035, 0.7717], ["O", 0.483, 0.7904, 0.8591], ["N", 0.5215, 0.5285, 0.636], ["N", 0.6434, 0.8287, 0.6372], ["O", 0.8323, 0.6183, 0.812], ["O", 0.1973, 0.6295, 0.8739], ["N", 0.7786, 0.9063, 0.703], ["Si", 0.6421, 0.457, 0.7119], ["O", 0.3837, 0.1963, 0.7837], ["Sc", 0.3563, 0.8872, 0.9335], ["O", 0.8247, 0.9262, 0.9203], ["O", 0.7401, 0.1271, 0.6872], ["N", 0.9028, 0.2559, 0.8542], ["Si", 0.2824, 0.3885, 0.8443], ["O", 0.0025, 0.1371, 0.7448], ["Sc", 0.8135, 0.3021, 0.6592], ["Si", 0.9946, 0.3362, 0.824], ["Si", 0.787, 0.7423, 0.8157], ["O", 0.3788, 0.8661, 0.6272], ["O", 0.1249, 0.3199, 0.6358], ["O", 0.991, 0.8975, 0.7501], ["Sc", 0.5347, 0.3149, 0.9345], ["O", 0.672, 0.8495, 0.964], ["O", 0.0222, 0.8189, 0.7003], ["Si", 0.3561, 0.7458, 0.8835], ["O", 0.9205, 0.8981, 0.8177], ["N", 0.6701, 0.2238, 0.7879], ["O", 0.9499, 0.453, 0.8136], ["O", 0.5268, 0.4728, 0.7783], ["Sc", 0.9314, 0.2216, 0.713], ["Si", 0.9855, 0.0346, 0.9171], ["O", 0.459, 0.1008, 0.9141], ["N", 0.4102, 0.7302, 0.9161], ["O", 0.3503, 0.6255, 0.6397], ["O", 0.6662, 0.3196, 0.6355], ["O", 0.9856, 0.5182, 0.9612], ["O", 0.9854, 0.4896, 0.6389], ["N", 0.8757, 0.6933, 0.9586], ["O", 0.8226, 0.1622, 0.6347], ["N", 0.5555, 0.0999, 0.8561], ["Sc", 0.7505, 0.5788, 0.7645], ["O", 0.1396, 0.8341, 0.6388], ["O", 0.3304, 0.1178, 0.869], ["O", 0.1894, 0.69, 0.672], ["N", 0.5241, 0.5091, 0.9522], ["Si", 0.0398, 0.5697, 0.8865], ["N", 0.7286, 0.7459, 0.7823], ["O", 0.3405, 0.1865, 0.9626], ["Sc", 0.6238, 0.9944, 0.7202], ["Si", 0.3711, 0.3395, 0.786], ["Si", 0.0811, 0.2906, 0.7642], ["Si", 0.2261, 0.2157, 0.9471], ["Si", 0.851, 0.5001, 0.8302], ["O", 0.6532, 0.6447, 0.904], ["O", 0.3658, 0.3458, 0.8215], ["Sc", 0.3351, 0.0416, 0.7098], ["O", 0.1631, 0.4125, 0.8294], ["Si", 0.6411, 0.7412, 0.7114], ["O", 0.1921, 0.2493, 0.8638], ["O", 0.4764, 0.6965, 0.8111], ["N", 0.9124, 0.5463, 0.8632], ["N", 0.701, 0.3865, 0.9074], ["O", 0.674, 0.7014, 0.8421], ["N", 0.4935, 0.0784, 0.7374], ["O", 0.5172, 0.9802, 0.9602], ["O", 0.8333, 0.6428, 0.6375], ["N", 0.1789, 0.8052, 0.9587], ["O", 0.6898, 0.374, 0.8359], ["Sc", 0.5449, 0.936, 0.8232], ["N", 0.9572, 0.2353, 0.7928], ["Sc", 0.8862, 0.9579, 0.7804], ["Si", 0.2232, 0.1543, 0.8845], ["O", 0.7806, 0.1794, 0.9053], ["Sc", 0.8294, 0.3502, 0.9361], ["Sc", 0.523, 0.654, 0.7714], ["O", 0.0063, 0.1408, 0.6807], ["Sc", 0.64, 0.4659, 0.6544], ["N", 0.0019, 0.652, 0.9121], ["Sc", 0.6974, 0.007, 0.9383], ["Sc", 0.5151, 0.1948, 0.8183], ["Sc", 0.7123, 0.7129, 0.9438], ["Sc", 0.9109, 0.4579, 0.7292], ["O", 0.2377, 0.1548, 0.7094], ["O", 0.5554, 0.7846, 0.7356], ["N", 0.6895, 0.3828, 0.7388], ["N", 0.6636, 0.6109, 0.7255], ["Si", 0.0164, 0.6774, 0.9474], ["O", 0.6672, 0.3153, 0.9627], ["O", 0.9972, 0.0336, 0.6348], ["Si", 0.2787, 0.8392, 0.6548], ["N", 0.2481, 0.3562, 0.7703], ["Si", 0.3243, 0.2958, 0.6884], ["Si", 0.936, 0.2527, 0.8886], ["Si", 0.103, 0.1779, 0.6518], ["Sc", 0.9972, 0.9923, 0.7123], ["Sc", 0.9782, 0.6632, 0.6645], ["O", 0.202, 0.3344, 0.9608], ["O", 0.0855, 0.01, 0.8948], ["Sc", 0.7895, 0.9942, 0.6609], ["O", 0.5308, 0.677, 0.6842], ["N", 0.412, 0.975, 0.8066], ["Si", 0.4298, 0.0552, 0.8804], ["O", 0.2945, 0.2528, 0.9143], ["O", 0.2574, 0.3983, 0.6881], ["O", 0.2122, 0.8823, 0.7387], ["O", 0.716, 0.9986, 0.7931], ["O", 0.3344, 0.8845, 0.8859], ["Sc", 0.8005, 0.588, 0.8943], ["Si", 0.5085, 0.6647, 0.8435], ["Sc", 0.171, 0.4927, 0.6659], ["O", 0.2601, 0.2041, 0.657], ["O", 0.0146, 0.187, 0.9064], ["O", 0.041, 0.3838, 0.7427], ["Sc", 0.45, 0.5629, 0.9113]]}, "definitions": "The barrier for holes is the channel's valence edge less the insulator's, and that for electrons is the insulator's conduction edge less the channel's. By our own rule, the glass's valence edge passes over one filled level for every 20 anions, which in oxides usually puts it 0.2 to 0.7 eV under the highest, and with nitrogen can put it further. Its conduction edge passes over up to as many empty levels that are spread over fewer than ten atoms.", "run_times": ["r²SCAN and HSE06 on the channel's crystal (4 atoms): 11 s on 16 vCPUs (Intel Xeon).", "melt, quench and vibrations of the glass with PET-MAD, 6 runs (116 atoms): 2,148 to 4,333 s each on 4 vCPUs (AMD EPYC).", "r²SCAN relaxation of the glass in the DFT code, 6 runs (116 atoms): 137 to 401 s each on 16 vCPUs (AMD EPYC, Intel Xeon).", "levels of the glass in the DFT code, once with HSE06 and twice with dielectric-dependent PBE0, 6 runs (116 atoms): 233 to 393 s each on 16 vCPUs (AMD EPYC, Intel Xeon).", "melt and quench of the insulator on the channel with PET-MAD, 10 runs (297 atoms): 944 to 4,767 s each on 16 vCPUs (AMD EPYC, Intel Xeon).", "r²SCAN relaxation of the stack in the DFT code, 10 runs (387 atoms): 344 to 1,534 s each on 16 vCPUs (AMD EPYC, Intel Xeon)."]}